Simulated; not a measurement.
{"formula": "Mg2CdTe3", "space_group": "Cc", "property": "band gap", "method": {"name": "HSE06, without phonons or spin–orbit coupling, but for the values that name the coupling", "program": "dft", "known_error": "In our tests on 150 semiconductors to which it gave 1 to 4 eV, HSE06 missed the measured gap by 0.3 eV on average, and was up to about 1 eV too narrow in ionic ones."}, "notes": ["The change that spin–orbit coupling makes to the gap is from HSE06 made self-consistent with it.", "In our tests on 16 gaps under 4 eV, HSE06 with the coupling was 0.2 eV narrower than measured on average, and it can be 1 eV narrower in an ionic crystal."], "structure": {"cell": {"a": 7.914, "b": 13.713, "c": 7.921, "beta": 109.45}, "sites": [["Mg", "4a", 0, 0.0831, 0], ["Mg", "4a", 0.0017, 0.2495, 0.5001], ["Cd", "4a", 0.0016, 0.4161, 1.0007], ["Te", "4a", 0.3733, 0.0853, 0.122], ["Te", "4a", 0.3748, 0.2524, 0.6272], ["Te", "4a", 0.3806, 0.4166, 0.1272]], "relaxed_in": "r²SCAN+rVV10", "starting_structure": "a calculated one from the Alexandria database"}, "values": {"band_gap_eV": 2.71, "gap_type": "direct", "valence_top_at": "Γ", "conduction_bottom_at": "Γ", "least_direct_gap_eV": 2.71, "band_gap_with_spin_orbit_eV": 2.42, "least_direct_gap_with_spin_orbit_eV": 2.42}, "ground_state": {"method": "r²SCAN+rVV10", "program": "dft", "energy_above_hull_meV_per_atom": 2, "band_gap_eV": 2.4, "band_gap_with_spin_orbit_eV": 2.14, "magnetic_order": "none"}, "run_times": {"this_property": ["HSE06 single point with band energies (12 atoms, 3×3×3 k-mesh, bands at 1 k-point): 31 s on 16 vCPUs (AMD EPYC).", "HSE06 single point (12 atoms, 12 k-points): 17 s on 16 vCPUs (Intel Xeon).", "HSE06+SOC single point (12 atoms, 12 k-points): 2.5 min on 16 vCPUs (Intel Xeon).", "Together these used 53 vCPU-minutes."]}}